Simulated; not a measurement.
{"formula": "BaCaZnF6", "space_group": "Imma", "property": "dielectric response", "method": {"name": "r²SCAN perturbation theory, at 0 K", "program": "dft", "known_error": "In our tests against measurements, in r²SCAN, electronic permittivities of main-group and closed-shell compounds were typically 4% too high (65 crystals), and static ones under 20 were 4% off (85, mostly measured at room temperature)."}, "notes": ["The indices and the reflectance, at normal incidence, hold well below the gap and above the vibrations, and the polarisability is by Clausius and Mossotti's relation. A single permittivity is a mean over directions, and the single index and the reflectance follow from the mean electronic permittivity. The principal indices are listed lowest first, and the birefringence is their spread.", "Tensors have x along a and y in the plane of a and b, and a Born tensor is that of the atom at its site's listed position, with a row for each direction of the field. An element's sites are numbered in the structure's order.", "The listed frequencies are harmonic, at Γ and transverse, with each degenerate set given once. Stability away from Γ wasn't calculated.", "The remaining notes are on the crystal's structure and ground state.", "The gap of a halide in r²SCAN is typically 25 to 35% too narrow, by our tests."], "structure": {"cell": {"a": 7.146, "b": 7.309, "c": 10.106}, "sites": [["Ba", "4e", 0, 0.25, 0.5859], ["Ca", "4a", 0, 0, 0], ["Zn", "4c", 0.25, 0.25, 0.25], ["F", "4e", 0, 0.25, 0.1511], ["F", "4e", 0, 0.25, 0.8663], ["F", "16j", 0.201, 0.0568, 0.3845]], "relaxed_in": "r²SCAN", "starting_structure": "a calculated one from the Alexandria database"}, "values": {"static_permittivity": 14.2, "electronic_permittivity": 2.32, "ionic_permittivity": 11.9, "refractive_index": 1.52, "principal_refractive_indices": [1.507, 1.519, 1.539], "birefringence": 0.032, "reflectance_below_the_gap": 0.043, "electronic_polarisability_Å3_per_formula_unit": 9.6, "static_permittivity_tensor": [[24.5, 0, 0], [0, 8.75, 0], [0, 0, 9.47]], "electronic_permittivity_tensor": [[2.27, 0, 0], [0, 2.37, 0], [0, 0, 2.31]], "born_charges_e": [{"site": "Ba", "mean": 2.63, "tensor": [[2.39, 0, 0], [0, 3.05, 0], [0, 0, 2.45]]}, {"site": "Ca", "mean": 2.36, "tensor": [[2.41, 0, 0], [0, 2.42, 0.07], [0, 0.09, 2.25]]}, {"site": "Zn", "mean": 2.23, "tensor": [[2.07, 0, 0.11], [0, 2.17, 0], [0.08, 0, 2.44]]}, {"site": "F1", "mean": -1.19, "tensor": [[-1.41, 0, 0], [0, -1.01, 0], [0, 0, -1.14]]}, {"site": "F2", "mean": -1.21, "tensor": [[-0.92, 0, 0], [0, -1.32, 0], [0, 0, -1.39]]}, {"site": "F3", "mean": -1.21, "tensor": [[-1.13, -0.15, 0.08], [-0.11, -1.33, 0.2], [0.06, 0.21, -1.15]]}], "infrared_active_frequencies_cm-1": [50, 82, 103, 108, 117, 145, 157, 161, 169, 182, 189, 190, 206, 234, 236, 237, 276, 281, 316, 327, 339, 390, 402, 407, 472], "permittivity_that_each_adds": [5.38, 0.85, 0.02, 0.2, 0.91, 0.48, 0.17, 0.15, 0.44, 0.04, 1.14, 0.3, 0.46, 0.16, 0.0, 0.01, 0.16, 0.32, 0.23, 0.01, 0.13, 0.16, 0.1, 0.06, 0.0], "other_optical_frequencies_cm-1": [34, 85, 85, 88, 89, 111, 140, 145, 146, 152, 178, 192, 211, 226, 227, 230, 247, 283, 286, 305, 335, 349, 393, 454, 491, 492], "highest_polar_longitudinal_frequency_cm-1": 481}, "ground_state": {"method": "r²SCAN", "program": "dft", "energy_above_hull_meV_per_atom": 61, "magnetic_order": "none"}, "notes_on_the_results": {"notes": ["Of the 11.9 that the ions add to the mean permittivity, 5.38 comes from the vibration at 50 cm⁻¹ (kinetic energy 63% F and 33% Ba) and 1.14 from that at 189 cm⁻¹ (66% F, 19% Ca and 15% Zn). The polar vibrations' mean frequency, weighted by what each adds and taken over inverse squares, is 69 cm⁻¹.", "The lowest optical vibration's kinetic energy is 64% Ba and 36% F, and the highest one's 100% F.", "The structure's symmetry forbids piezoelectricity."]}, "run_times": {"this_property": ["r²SCAN DFPT Γ-point phonons, permittivity and Born charges with their ground state (18 atoms, 48 k-points, further k-points of its own for the field's response): 25 s on 16 vCPUs (AMD EPYC)."]}}